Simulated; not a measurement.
{"step": "CH3CH(CH3)OH* → CH3CH(CH3)O* + H*", "covered_by": "CH2CHCHCH2*, 2 in the cell, or 1.8 a nm²", "face": "Mo(110)", "about": "Part of a network of reactions for the thermal atomic layer deposition of Mo on itself. The slab was cut from the crystal at rev-vdW-DF2's lattice (a = 3.149 Å), and is 6.7 Å thick, with its lowest 50% of atoms held. In rev-vdW-DF2's tests of this slab with Cl, CO and an adatom, a finer k-mesh than the energies' moved an energy of adsorption by up to 0.03 eV (1.5%), a wider cell (where the site was the same) by 0.02 eV (0.8%), and more held layers by 0.02 eV (0.9%), where the percentages are of those energies' mean size. ", "method": "Plane-wave PAW DFT in our DFT code. rev-vdW-DF2 made the structures and vibrations, from starts that learned potentials proposed, and r²SCAN+rVV10, optB88-vdW and RPBE are single points on those structures. optB88-vdW is close kin to rev-vdW-DF2, so their agreement shows little. RPBE has no dispersion, so it binds large fragments too weakly, to the slab and to each other. A star marks what is adsorbed. Energies are electronic, with no zero-point energy unless they say so. PET-MAD ran with D3 dispersion. The slab is Mo64, with its lowest 32 atoms held, in a cell of 1.12 nm² by 25 Å, with a dipole correction. Its k-mesh is 2×2 shifted for structures and 3×3 for energies, which are extrapolated from a Gaussian smearing of 0.2 eV. Each energy had a search for lower electronic states. rev-vdW-DF2's also tested for a magnet, and the other methods have spin only where it found one. In a bond or a structure the slab's atoms are marked (s) and the layer's (l), and z is from the slab's highest atom under the layer alone. Atoms count as bonded within 1.22 times the sum of their covalent radii plus 0.1 Å, and hollows of different stacking aren't told apart. Wavenumbers are with the slab held still, so by the reduced mass the stretch of a bond to one of its atoms is too low, by up to about half where that atom is much the lighter. The layer is held still too, so the stretch of a heavy atom's bond to one of its light atoms can be several times too low. The layer's copies are spectators, and whatever the equation names is added to them. Every structure has that same count, which stay whole on the slab but are arranged anew, and its energy is taken against the layer alone, as its own search arranged it, which needn't be the lowest way. What is added can squeeze the spectators into the rest of a small cell, which can cost more than on a wide face at this coverage. Only a metal atom that is added, bare or in a complex, may bond to spectators, and not if one of its ligands is their like. Any other bond to one counts as another species, and so as another step. Whether such a layer would form, or last at a process's temperature, isn't tested here. Each reactant and product is at its lowest found, in a cell of its own with the whole layer.", "the_layer_alone_in_rev-vdW-DF2": {"copies_by_their_bonds": {"C to 2 Mo (×4); H to 1 Mo": 1, "C to 1 Mo; C to 2 Mo (×2); C to 3 Mo; H to 1 Mo (×2)": 1}}, "search": "The learned potential PET-MAD began 18 scans and 40 guesses with the bonds half made, tried tops in 112 further arrangements of the spectators, and refined the lowest. DFT tried 3 of its lowest paths, and a lower one may exist. Moves between sites, of the spectators too, are taken to be faster than the step.", "known_errors": ["Against 15 barriers of small molecules on Ru, Rh, Ir and NiAl, derived from measurements (three are those of functionals that match molecular beams, one of them RPBE), the mean absolute error was 0.41 eV (46% of the mean size) in rev-vdW-DF2, 0.50 (55%) in r²SCAN+rVV10, 0.35 (39%) in optB88-vdW and 0.16 (18%) in RPBE. On average rev-vdW-DF2 put the 7 from the gas 0.56 eV (77%) too low, the 5 splittings on the surface 0.29 eV (31%) too low and the 3 recombinations 0.28 eV (22%) too high. In rev-vdW-DF2, 29 differences between them of over 0.2 eV (0.87 on average) were 58% off, and 86% had the right sign. So rev-vdW-DF2 missed our pass mark (0.2 eV and 25%, with differences under 50% off and 85% right in sign). RPBE met it. Trends between faces are barely tested. No measured case had a halogen, a precursor or a large ligand, or was on Mo or a silicide.", "That check is of clean faces. Among spectators only two values were checked, water's binding among O on Ru and CO's barrier to burning among O on Rh (with 0.44 of a layer, against the measured 0.5), and the mean absolute error was 0.18 eV (20% of the mean size) in rev-vdW-DF2, 0.33 (37%) in r²SCAN+rVV10, 0.18 (21%) in optB88-vdW and 0.27 (30%) in RPBE. These are too few for a pass.", "A lower arrangement may exist. A fragment that is no step's reactant has seldom had such a start.", "Of 161 random states and tops on covered faces, a search twice as long from another seed found one lower by over 0.1 eV for 29 (18%), by 1.12 eV at most, and only a higher one for 25. It found one for 1 of the 2 that had none.", "In 14 random cases with no spin in the narrower cells, VASP's r²SCAN+rVV10 gave the saddles' heights over their two ends within 0.008 eV of this program's on average (1.0% of their mean size), and 0.04 eV at worst."], "outcome": "The top is a saddle that was converged on DFT's forces, with a negative curvature along its mode. DFT relaxations from its two sides gave the structures before and after it. Those could stop at 0.05 eV/Å, so either may be a shelf and no true minimum.", "top_above_the_reactants_eV": {"covered": {"rev-vdW-DF2": 0.29, "r²SCAN+rVV10": 0.32, "optB88-vdW": 0.27, "RPBE": 0.36, "range": "0.09 eV, 29% of their mean size (0.05 eV without RPBE)"}, "clean": {"rev-vdW-DF2": 0.28, "r²SCAN+rVV10": 0.29, "optB88-vdW": 0.3, "RPBE": 0.37}}, "top_above_the_free_molecule_eV": {"covered": {"rev-vdW-DF2": -0.51, "r²SCAN+rVV10": -0.63, "optB88-vdW": -0.61, "RPBE": 0.53, "range": "1.16 eV, 204% of their mean size (0.12 eV without RPBE)", "signs": "differ, but only by RPBE's"}, "clean": {"rev-vdW-DF2": -0.75, "r²SCAN+rVV10": -0.9, "optB88-vdW": -0.78, "RPBE": 0.24}}, "rise_of_the_top_from_the_clean_face_eV": {"rev-vdW-DF2": 0.23, "r²SCAN+rVV10": 0.27, "optB88-vdW": 0.17, "RPBE": 0.3, "range": "0.13 eV, 54% of their mean size (0.10 eV without RPBE)", "signs": "agree"}, "rates": {"about": "By transition-state theory, at kT/h over the highest in free energy of the top and the two sides, with no tunnelling, diffusion or count of equivalent paths. Where two fragments meet, a constant is per site, and is to be multiplied by both coverages. The adsorbate's atoms vibrate harmonically on a rigid slab, with imaginary modes and those under 50 cm⁻¹ raised to that, which understates the entropy of what is loosely bound. They leave out the layer's own vibrations and the entropy of its arrangements. The products apart have no energy here, so no rise to them is counted.", "°C": [200, 300, 400], "forward": {"rev-vdW-DF2_zero_point_change_to_the_top_eV": -0.17, "rev-vdW-DF2_prefactor_over_the_top_at_300_°C_per_s": "7.5e+12", "log10_rate_constant_per_s": {"rev-vdW-DF2": [11.6, 11.8, 12.0], "r²SCAN+rVV10": [11.2, 11.5, 11.8], "optB88-vdW": [11.7, 12.0, 12.2], "RPBE": [10.8, 11.2, 11.5], "range": [0.9, 0.8, 0.7], "range_without_RPBE": [0.5, 0.5, 0.4]}}, "from_the_gas": {"about": "Of an ideal gas that is trapped at every collision, and then either leaves or takes this step, on 15 sites a nm². It assumes a free way to where the path begins, which may be a ready hole in the layer, so the real chance may be orders of magnitude lower.", "collisions_per_site_and_s_at_10_Pa": [10000.0, 9500.0, 8700.0], "log10_chance_per_collision_if_the_way_in_is_free": {"rev-vdW-DF2": [0.0, 0.0, -0.1], "r²SCAN+rVV10": [0.0, 0.0, 0.0], "optB88-vdW": [0.0, 0.0, 0.0], "RPBE": [-8.5, -7.6, -7.0], "range": [8.5, 7.6, 7.0], "range_without_RPBE": [0.0, 0.0, 0.1]}}}, "in_rev-vdW-DF2": {"apart": {"CH3CH(CH3)OH*": "O to 2 Mo", "H*": "H to 3 Mo"}, "along_the_path": {"before": {"eV_against_the_top_on_the_structures_mesh": -0.09, "parting_O11–H12_Å": 1.0, "bonded": "O to 2 Mo"}, "top": {"eV_against_the_top_on_the_structures_mesh": 0.0, "parting_O11–H12_Å": 1.16, "bonded": "O to 2 Mo; H to 1 Mo"}, "after": {"eV_against_the_top_on_the_structures_mesh": -1.87, "parting_O11–H12_Å": 2.75, "bonded": "O to 3 Mo; H to 3 Mo"}}, "at_the_top": {"bonds_to_the_slab_Å": {"O11–Mo(s)": [2.26, 2.35], "H12–Mo(s)": [2.17]}, "own_bonds_Å": {"C1–C5": 1.51, "C5–C7": 1.52, "C5–O11": 1.47, "O11–H12": 1.16}, "bader_charge_e": -0.38, "bader_charges_e": {"C1": 0.01, "C5": 0.43, "C7": 0.02, "O11": -1.09}, "work_function_eV": {"the_layer_alone": 3.86, "with_it": 3.37}, "wavenumbers_cm-1": "902i 45 59 68 135 166 215 239 292 389 421 490 740 778 881 906 914 1072 1123 1152 1306 1316 1342 1348 1358 1415 1422 1429 1446 2906 2913 2929 2979 2996 3001 3011", "to_the_nearest_spectators_Å": ["H9–H(l) 2.53", "H4–H(l) 2.75"], "structure_Å": "C1 0.00 0.00 3.34; H2 -0.98 -0.17 2.88; H3 -0.07 -0.23 4.42; H4 0.72 -0.70 2.88; C5 0.45 1.43 3.15; H6 -0.30 2.12 3.58; C7 1.83 1.72 3.72; H8 1.83 1.55 4.81; H9 2.57 1.05 3.25; H10 2.13 2.76 3.52; O11 0.47 1.76 1.71; H12 -0.11 2.71 1.41; Mo(s) -0.97 1.43 -0.11; Mo(s) 1.83 1.32 -0.05; H(l) 4.73 1.32 1.96; H(l) 3.13 -1.79 2.14"}}, "notes": ["In RPBE the reactant lies above the free molecule at this structure, so barriers and rates from that state mean little there."], "doubts": ["The barrier to getting through the layer from the gas has no estimate here, and may be what limits this step."], "run_times": ["a search for a fragment's layers with the learned potential PET-MAD (114 atoms): 840 s on 16 vCPUs (AMD EPYC).", "anneals by molecular dynamics, and relaxations with a learned potential, and not DFT (84 atoms): 120 s on one shared H100.", "relaxations with a learned potential, and not DFT (84 atoms): 2 s on one shared H100.", "rev-vdW-DF2 relaxation of a slab in our DFT code, 5 runs (84 atoms): 75 to 103 s each on 16 vCPUs (AMD EPYC, Intel Xeon).", "rev-vdW-DF2 single point on a slab in our DFT code, with a search for lower electronic states, 3 runs (84 to 96 atoms): 36 to 707 s each on 16 vCPUs (AMD EPYC, Intel Xeon).", "a search for a fragment's poses with the learned potential PET-MAD (76 atoms): 435 s on 16 vCPUs (AMD EPYC).", "a search for a step's saddles with the learned potential PET-MAD, 2 runs (76 to 96 atoms): 920 to 1,695 s each on 16 vCPUs (AMD EPYC, Intel Xeon).", "a search for a fragment's poses among spectators with the learned potential PET-MAD (96 atoms): 666 s on 16 vCPUs (Intel Xeon).", "rev-vdW-DF2 search for a saddle and its ends in our DFT code, with the learned potential PET-MAD choosing the steps (96 atoms): 1,117 s on 16 vCPUs (Intel Xeon).", "r²SCAN+rVV10 single point on a slab in our DFT code, with a search for lower electronic states, 2 runs (84 to 96 atoms): 144 to 217 s each on 16 vCPUs (AMD EPYC).", "optB88-vdW single point on a slab in our DFT code, with a search for lower electronic states, 2 runs (84 to 96 atoms): 56 to 94 s each on 16 vCPUs (AMD EPYC).", "RPBE single point on a slab in our DFT code, with a search for lower electronic states, 2 runs (84 to 96 atoms): 45 to 46 s each on 16 vCPUs (AMD EPYC).", "rev-vdW-DF2 force constants of an adsorbate by finite differences in our DFT code, 2 runs (96 atoms): 558 to 827 s each on 16 vCPUs (AMD EPYC, Intel Xeon)."]}